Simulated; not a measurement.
{"formula": "BaMgMnTe3", "space_group": "Cmcm", "property": "magnetocrystalline anisotropy and orbital moments", "method": {"name": "r²SCAN with spin–orbit coupling, in the projected form, by second variation", "program": "dft", "known_error": "On insulators with first-row d³ or high-spin d⁵ ions in our tests, it missed the measured anisotropy by up to 0.35 meV per magnetic atom. On eight of those in the DFT code, second variation missed by up to 0.13 meV, which was half of that crystal's measured value, and gave the wrong sign for one with a tiny anisotropy. r²SCAN has no unique form for spins that can tilt. On 60 random magnets with small cells, in the DFT code but with older PAW data and coarser k-meshes, the spin–orbit part in its multicollinear form, which we trust less, differed from the projected form's by a median of 21%, and had the other sign for 6. In the projected form, second variation came within 10% of self-consistent runs for 56 of the 58 of those that had both."}, "notes": ["In the calculated order, spins are opposed in all of the Mn–Mn pairs at 4.47 Å and in none at 5.62 Å. The real crystal's pattern can be another.", "The anisotropy is for 0 K, and includes the dipolar energy. We haven't tested the orbital moments against measurements.", "An element's sites are numbered as they come in the structure.", "The remaining notes are on the crystal's structure and ground state.", "Without a U, the gap in r²SCAN+rVV10 of a compound with moments on an open d shell can be several times too narrow.", "With spin–orbit coupling a gap in r²SCAN+rVV10 is usually too narrow, so it needn't be nearer the real one than the gap without.", "r²SCAN+rVV10 can choose the wrong magnetic order, or give one to a crystal that really has none."], "caution": "The crystal's structure or ground state is in some doubt; see the notes after the results.", "values": {"anisotropy_constant_MJ_per_m3": 0.11, "anisotropy_energy_meV_per_magnetic_atom": 0.13, "easy_axis": "[1 −0.01 0]", "hard_axis": "c", "direction_is_clear_of_the_known_error": false, "orbital_moments_μB": {"spins along [1 −0.01 0]": {"Mn": 0.036, "Te2": 0.003}, "spins along [0.11 1 0]": {"Mn": 0.034, "Te2": 0.004}}}, "structure": {"cell": {"a": 4.47, "b": 14.937, "c": 11.098}, "sites": [["Ba", "4c", 0, 0.2454, 0.25], ["Mg", "4a", 0, 0, 0], ["Mn", "4c", 0, 0.5301, 0.25], ["Te", "4c", 0, 0.9273, 0.25], ["Te", "8f", 0, 0.3665, 0.5525]], "relaxed_in": "r²SCAN+rVV10", "starting_structure": "a calculated one from the Open Quantum Materials Database"}, "ground_state": {"method": "r²SCAN+rVV10", "program": "dft", "energy_above_hull_meV_per_atom": 23, "magnetic_order": "antiferromagnetic"}, "notes_on_the_results": {"notes": ["Spin–orbit coupling is added to the collinear state by second variation. In r²SCAN the spin moments within atomic spheres are Mn ±4.25 μB. Without spin–orbit coupling, and on a rough k-mesh, the gap is about 1.7 eV.", "The easiest direction comes out as [1 −0.01 0]. Spins along [0.11 1 0] cost 0.126 meV per magnetic atom more, and along c, the hardest, 0.365. The barrier between the first two is K = 0.109 MJ/m³, to within about 0.001 from the k-points and their smearing. In our tests on insulators semilocal functionals have missed by as much as this K, so which direction is easiest is in some doubt. The order has less symmetry than the crystal, and this is for the domain whose spins are reversed by the shortest step along [1 −1 0] and kept by that along [110].", "In meV per magnetic atom, the energy along [0.11 1 0] less that along [1 −0.01 0] is made of +0.166 from spin–orbit coupling in second variation and −0.040 from the dipolar fields between the atoms (without a sample's shape). Half the change in each element's spin–orbit energy is Ba +0.005, Mg +0.000, Mn +0.039, Te +0.111. That splits what two elements cause together equally between them, and would add up to the first part if second order were exact.", "Orbital moments are means over a site's atoms, projected on orthogonalised (Löwdin) atomic orbitals, in second variation, and positive where parallel to the atom's spin.", "The dipolar part is summed over the spin density of the run without spin–orbit coupling. It leaves out each atom's field on itself, taking an atom to be all the points that lie nearest to it.", "In its projected form, r²SCAN sees the spin density only along the direction that is being tested, so a tilt of the spins away from that direction has no exchange field.", "The finest k-mesh has 96 points, with a smearing of 0.05 eV. The directions are compared by their free energies at that smearing. The PAW data and the cutoff, of 528 eV, are the defaults of the DFT code.", "The remaining notes are on the crystal's structure and ground state.", "The ground state's band edges weren't searched for again with spin–orbit coupling, so its gap with that may be too wide."]}, "run_times": {"this_property": ["r²SCAN single point (24 atoms, 12 k-points, spin-polarised): 20 s on 8 vCPUs (Intel Xeon).", "NumPy and SciPy, dipolar sum over the spin density: 16 s on 8 vCPUs (Intel Xeon).", "r²SCAN single point with force-theorem magnetic anisotropy, continued from the converged state, 2 runs (24 atoms, 12 k-points, spin-polarised): 64 s and 3.9 min (96-point k-mesh for the non-self-consistent bands) on 8 vCPUs (Intel Xeon).", "Together these used 44 vCPU-minutes."]}}